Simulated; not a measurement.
{"formula": "LaPd2Sb", "space_group": "R-3m", "property": "Mössbauer parameters", "of": {"nucleus": "121Sb"}, "method": {"name": "r²SCAN", "program": "dft", "known_error": "In our tests its isomer shifts missed 16 measured ones by 0.5 mm/s on average, and its quadrupole couplings missed 83 measured ones of various elements, three of them Sb's, by 10% in the median."}, "notes": ["The parameters are for atoms at rest. Velocities are for the γ ray of 37.13 keV. The coupling is eQVzz, for the ground level's tabulated quadrupole moment Q of −543 mb (Stone, IAEA, INDC(NDS)-0833, 2021).", "The isomer shift is against InSb, from the density at the nucleus by a straight line that is fitted to the measured shifts of 16 sites. In our tests that line put InSb itself at +0.47 mm/s, and not at zero. How well it ranks similar crystals hasn't been tested.", "Spin–orbit coupling is left out, which can move the gradients at and beside Sb. In our tests it moved some heavy elements' by next to nothing, and Bi's in Bi₂Se₃ by over half."], "structure": {"cell": {"a": 4.649, "c": 14.368}, "sites": [["La", "3a", 0, 0, 0], ["Pd", "6c", 0, 0, 0.2096], ["Sb", "3b", 0, 0, 0.5]], "relaxed_in": "r²SCAN", "starting_structure": "a calculated one from the Alexandria database"}, "values": {"sites": {"Sb": {"isomer_shift_mm_per_s": 2.23, "quadrupole_coupling_mm_per_s": 4.57, "Vzz_1e21_V_per_m2": -10.4, "asymmetry": 0, "Vzz_axis": "along c"}}}, "ground_state": {"method": "r²SCAN", "program": "dft", "energy_above_hull_meV_per_atom": 106, "magnetic_order": "none"}, "notes_on_the_results": {"notes": ["By Löwdin's projections, Sb's valence shell holds 1.50 s and 3.68 p electrons, of which the p orbital along the axis of Vzz holds 1.33 electrons, and the two across it 1.18 each on average. These counts move charge from anions to cations, so they compare only between sites with like neighbours, and to about 0.03 electron. In our tests an imbalance of under 0.2 electron followed the gradient poorly. In a few test crystals an s electron was worth about −19 mm/s of shift, and a p electron +1."]}, "run_times": {"this_property": ["r²SCAN single point with electric field gradients, 2 runs (4 atoms): 12 s (5,488 k-points) and 20 s (12,096 k-points) on 16 vCPUs (AMD EPYC).", "r²SCAN single point (4 atoms, 14×14×14 k-mesh): 28 s on 4 vCPUs (AMD EPYC).", "Together these used 10 vCPU-minutes."]}}